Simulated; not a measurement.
{"material": "amorphous Si₈₈Al₁₂ oxide", "nominal_atomic_percent": {"Al": 4.08, "O": 65.99, "Si": 29.93}, "how_its_cells_were_made": "The learned potential PET-MAD-S 1.6 cooled 6 melts of about 100 atoms (starting temperature 4200 to 4500 K) at 92 to 99 K/ps, with its pressure corrected to DFT's, to 45% of their starting temperature, and then to 300 K in a few ps. VASP, in r²SCAN+rVV10 without spin, then relaxed each glass's atoms and volume at 0 K. Springs kept the hot anions from pairing. So fast a quench leaves more disorder than a real glass has, and the composition may really crystallise or unmix.", "cell": "Number 5 of 6. One cell's values scatter about the glass's.", "atoms_in_the_cell": {"Al": 4, "O": 66, "Si": 30}, "structure": {"method": "A learned potential's quench, last relaxed in r²SCAN+rVV10 by our DFT code.", "cubic_cell_side_angstrom": 11.562, "positions_angstrom": {"Al": [[8.15, 4.62, 2.27], [10.58, 4.11, 8.47], [8.43, 1.31, 7.6], [4.91, 6.46, 11.18]], "O": [[8.28, 6.39, 1.52], [4.09, 9.61, 6.47], [7.56, 10.89, 3.85], [0.72, 3.52, 0.68], [1.11, 4.28, 5.2], [9.5, 5.41, 8.19], [8.35, 6.51, 10.42], [2.53, 1.0, 9.33], [5.2, 3.44, 5.95], [4.7, 0.47, 0.42], [1.26, 10.37, 10.03], [6.49, 2.25, 11.28], [8.47, 0.6, 9.13], [3.0, 4.93, 6.79], [4.69, 3.86, 8.5], [8.44, 5.55, 3.75], [8.32, 8.72, 0.45], [3.57, 6.28, 0.62], [1.26, 7.09, 1.51], [6.73, 1.95, 4.15], [9.82, 0.15, 6.71], [10.76, 5.77, 0.62], [10.81, 4.0, 10.17], [8.34, 9.53, 9.37], [9.9, 9.98, 4.72], [7.0, 0.81, 1.78], [6.63, 4.13, 1.67], [9.91, 2.45, 7.68], [4.85, 6.43, 9.43], [4.66, 1.0, 5.36], [2.27, 8.1, 10.84], [3.61, 9.49, 9.1], [0.11, 0.54, 8.4], [6.07, 9.4, 8.14], [0.86, 6.65, 6.46], [1.35, 5.63, 10.83], [4.31, 2.98, 1.01], [3.18, 2.3, 7.19], [10.87, 9.01, 6.94], [4.12, 1.06, 2.83], [11.09, 1.39, 1.64], [6.19, 7.35, 0.23], [2.29, 2.05, 4.37], [7.0, 11.17, 10.99], [8.2, 8.31, 3.54], [4.65, 0.1, 8.07], [9.55, 10.18, 2.18], [9.64, 10.79, 11.17], [7.77, 7.37, 7.99], [2.19, 1.36, 1.1], [2.3, 11.39, 6.98], [10.88, 8.52, 0.57], [9.12, 1.3, 3.38], [11.28, 2.77, 3.75], [0.39, 1.24, 10.82], [9.39, 3.48, 1.98], [1.37, 8.33, 8.37], [1.59, 9.09, 5.8], [2.83, 10.98, 4.46], [7.02, 1.61, 6.7], [5.53, 4.66, 10.92], [0.55, 4.32, 7.73], [7.03, 4.96, 8.73], [8.29, 9.65, 6.77], [0.36, 1.79, 6.04], [10.44, 7.2, 2.81]], "Si": [[0.89, 2.73, 4.82], [8.37, 10.95, 10.16], [1.08, 0.37, 9.69], [9.78, 10.03, 6.31], [0.09, 4.7, 11.31], [10.2, 2.27, 2.66], [5.94, 2.01, 5.57], [10.99, 1.28, 7.2], [5.52, 4.98, 9.26], [3.22, 0.85, 7.88], [4.0, 3.68, 7.05], [6.31, 0.74, 0.32], [2.71, 10.24, 5.89], [8.22, 6.07, 8.84], [7.76, 7.24, 0.17], [7.6, 8.96, 8.07], [4.62, 10.02, 7.95], [9.66, 9.58, 0.69], [8.85, 6.92, 3.05], [3.45, 0.91, 4.27], [0.76, 8.22, 6.89], [8.77, 9.84, 3.56], [5.77, 3.48, 0.5], [0.72, 1.91, 0.68], [2.13, 6.75, 0.17], [1.37, 5.09, 6.59], [11.22, 7.14, 1.39], [2.13, 9.07, 9.58], [3.78, 1.48, 1.31], [7.57, 0.86, 3.28]]}}, "density": {"method": "The volume that VASP's r²SCAN+rVV10 gave after the learned potential's quench.", "known_error": "It was 4% from the measured density (root mean square) in 45 oxide glasses and dense films.", "caution": "Some of these results are doubtful; see the notes after them.", "g_per_cm3": 2.16, "notes_on_the_results": {"caution": ["In this cell, 8.6% of the volume lies over 2.2 Å from any atom, where another cell of this glass has 2%. Such holes can put the density, the conductivity and the dielectric constants far under a dense film's."]}}, "thermal_conductivity": {"method": "Calculated by the harmonic theory of Allen and Feldman, in r²SCAN+rVV10 without spin, by our plane-wave PAW DFT code. That relaxed the cell's atoms again at its volume, to 0.003 eV/Å, and found its force constants by perturbation theory, at 500 eV and Γ. They were interpolated to 4×4×4 wavevectors, with the long-ranged forces of the Born charges. A mode's diffusivity sums its couplings to the others by the heat flux, and we gave that sum's delta function a Gaussian's standard deviation of 1.5 meV, which is four spacings of the lower half of the modes. The modes have Bose–Einstein statistics, and the structure is frozen at every temperature. Anharmonicity, the long free paths of sound waves, any electrons' heat and a film's interfaces are left out.", "known_error": "It usually reads low, and it failed its check on films. For about 55 bulk oxide glasses at room temperature, it gave a median 0.8 of the measured value, and 0.65 to 1.1 for eight in ten. About a quarter of those were measured as diffusivities, which we multiplied by our own heat capacities. For 19 oxide and nitride films the median was 0.8 too, but that range was 0.5 to 1.6, and it predicted the changes between one laboratory's films no better than assuming none. In–Zn and In–Ga–Zn oxides read 0.45 to 0.75, and no oxide of Hf or Zr could be checked. Other temperatures are nearly unchecked, and the cold values can be much lower still, as Si₃N₄'s was at 100 K.", "at_300_k_w_per_m_k": 0.874, "along_x_y_and_z_at_300_k_w_per_m_k": [1.0, 0.873, 0.75], "by_temperature_w_per_m_k": {"100 K": 0.433, "150 K": 0.604, "200 K": 0.723, "250 K": 0.809, "300 K": 0.874, "400 K": 0.965, "500 K": 1.02, "600 K": 1.06}}, "dielectric_response": {"method": "Perturbation theory in r²SCAN+rVV10 by our DFT code, on a shifted 2×2×2 mesh, with the ions' part from the harmonic modes at Γ. One soft mode can dominate that part in a cell.", "known_error": "These weren't themselves checked against measurements. In 356 oxide cells both constants were a median 2% above those of a method in VASP, whose static constant erred by about 25% against measured oxides. That one was 1.6 to 1.8 times too high for five of nine films with much La or Zr, and only 0.4 to 0.6 of the four highest measured constants, those of Nb₂O₅, SrTa₂O₆, LaLuO₃ and a bismuth borate.", "electronic_dielectric_constant": 2.11, "static_dielectric_constant": 3.78, "mean_born_charges_e": {"Al": 2.59, "O": -1.59, "Si": 3.16}}, "run_times": ["r²SCAN+rVV10 relaxation, perturbation theory with a field and Allen–Feldman sums in our DFT code (100 atoms): 496 s on 16 vCPUs (AMD EPYC)."]}